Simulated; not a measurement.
{"formula": "FeP2O7", "space_group": "P-1", "property": "magnetic ground state among collinear orders", "method": {"name": "r²SCAN+U (U = 2.5 eV on Fe)", "program": "dft", "known_error": "On oxides and halides with a U in our tests, it told rightly whether a magnet has a net moment or is an antiferromagnet in 158 of 184, missed measured ordered moments by 0.3 μB on average, and gave an order to 10 of 11 that really have none. Its competing phases and elements may have used any of our builds. Put on one zero, their energies agreed within 0.13 meV per atom in nine of ten, but about one magnetic run in fifty ended in another state."}, "notes": ["The moments are spins alone, and a site's is that within a sphere whose radius is about 0.4 of its atom's shortest bond.", "A label such as O1 counts that element's sites, in the structure's order.", "In our tests on oxides, the gap in r²SCAN with a U missed measured ones by 0.5 eV on average, and was about as often too wide as too narrow."], "caution": "Some of these results are doubtful; see the notes after them.", "structure": {"cell": {"a": 6.33, "b": 6.556, "c": 6.862, "alpha": 91.84, "beta": 114.86, "gamma": 91.74}, "sites": [["Fe", "2i", 0.1075, 0.3496, 0.2111], ["P", "2i", 0.0875, 0.8473, 0.2866], ["P", "2i", 0.3352, 0.6185, 0.6669], ["O", "2i", 0.0561, 0.6654, 0.13], ["O", "2i", 0.1436, 0.0507, 0.2213], ["O", "2i", 0.1385, 0.1258, 0.6816], ["O", "2i", 0.2038, 0.6696, 0.7998], ["O", "2i", 0.2347, 0.4261, 0.5197], ["O", "2i", 0.3003, 0.8002, 0.5031], ["O", "2i", 0.4069, 0.3826, 0.1982]], "relaxed_in": "r²SCAN+U (U = 2.5 eV on Fe)", "starting_structure": "a calculated one from the Alexandria database"}, "values": {"magnetic_order": "antiferromagnetic", "kind_of_order_is_decided_in_this_method": true, "net_moment_μB_per_formula_unit": 0.0, "site_moments_μB": {"Fe": [4.03, -4.03], "O1": [0.11, -0.11], "O2": [0.06, -0.06], "O3": [0.52, -0.52], "O4": [0.07, -0.07], "O7": [0.07, -0.07]}, "list_of_orders": [{"order": "the ground state's order (spins opposed in none of the Fe–Fe pairs at 3.37 Å, all at 5.07 Å, none at 5.14 Å and all at 5.18 Å)", "energy_meV_per_magnetic_atom": -26}, {"order": "spins opposed in all of the Fe–Fe pairs at 3.37 Å, all at 5.07 Å, none at 5.14 Å and all at 5.18 Å", "energy_meV_per_magnetic_atom": -24}, {"order": "spins opposed in all of the Fe–Fe pairs at 3.37 Å, none at 5.07 Å, all at 5.14 Å and none at 5.18 Å", "energy_meV_per_magnetic_atom": -24}, {"order": "spins opposed in none of the Fe–Fe pairs at 3.37 Å, all at 5.07 Å, all at 5.14 Å and all at 5.18 Å", "energy_meV_per_magnetic_atom": -23}, {"order": "parallel spins", "energy_meV_per_magnetic_atom": 0}]}, "ground_state": {"method": "r²SCAN+U", "program": "dft", "energy_above_hull_meV_per_atom": 120}, "notes_on_the_results": {"notes": ["By their coarse meshes of k-points, the list's energies can be several meV off.", "Another structure of this formula, one from the Materials Project in space group P2_1/c, lies 23 meV per atom below the crystal.", "Spins are parallel out to 3.37 Å, and opposed in all of the Fe–Fe pairs at 5.07 Å and in half at 5.16 Å. The spins form alternating (−1 1 1) layers, 4.2 Å apart.", "This is the lowest state found from 17 collinear starts. The list's distances and energies, per Fe, are from rougher runs with fewer k-points, on the structure relaxed from parallel spins. With the two compared states relaxed and with the full k-points, this state lies 31 meV per Fe below parallel spins. The list leaves out further states, from −21 up."]}}